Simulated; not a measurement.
{"formula": "NiNbO4", "space_group": "C2/m", "property": "Bader charges", "method": {"name": "r²SCAN+U (U = 2.4 eV on Ni), with Bader's analysis of the density", "program": "our DFT code", "known_error": "In our tests on over 100 crystals, our DFT code's and VASP's mean charges of an element differed by 0.01 e in the median, and by about 0.3 e at most, in perchlorates, where our DFT code's match a calculation with all the electrons."}, "notes": ["Sites are numbered by element in the order of the structure's list, and are given only where an element's atoms differ by 0.05 e or more.", "A Bader charge is not an oxidation state: in a salt it's usually smaller, and in an alloy it also counts how the atoms share the space.", "Our own script averages the atoms' charges, and gives any maximum of the density on a bond between two like atoms of a non-metal or metalloid to those atoms.", "Electrons between the atoms, as in an electride, count as an atom's unless the density has a maximum there.", "The remaining notes are on the crystal's structure and ground state.", "r²SCAN+U can choose the wrong magnetic order, or give one to a crystal that really has none."], "caution": "The crystal's structure or ground state is in some doubt; see the notes after the results.", "values": {"mean_charges_e": {"Ni": 1.52, "Nb": 2.83, "O": -1.09}, "charges_of_unlike_sites_e": {"O1": -1.13, "O2": -1.03, "O3": -1.01, "O4": -1.18}, "mean_basin_volumes_Å3": {"Ni": 7.6, "Nb": 9.7, "O": 13.6}}, "structure": {"cell": {"a": 12.49, "b": 3.823, "c": 6.468, "beta": 108.92}, "sites": [["Ni", "4i", 0.2034, 0, 0.3257], ["Nb", "4i", 0.1037, 0, 0.7317], ["O", "4i", 0.0534, 0, 0.3634], ["O", "4i", 0.1425, 0, 0.0244], ["O", "4i", 0.2617, 0, 0.6369], ["O", "4i", 0.3619, 0, 0.2992]], "relaxed_in": "r²SCAN+U (U = 2.4 eV on Ni)", "starting_structure": "a calculated one from the Alexandria database"}, "ground_state": {"method": "r²SCAN+U", "program": "our DFT code", "energy_above_hull_meV_per_atom": 105, "magnetic_order": "ferromagnetic"}, "notes_on_the_results": {"notes": ["The remaining notes are on the crystal's structure and ground state.", "The crystal comes out as a metal with its U, which suits insulators: a U favours moments, and an order of charges or orbitals that would open a gap can be missed."]}, "run_times": {"this_property": ["Our DFT code, r²SCAN+U single point with Bader charges (12 atoms, 640 k-points, spin-polarised): 64 s on 16 vCPUs (AMD EPYC)."]}}